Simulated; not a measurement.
{"formula": "Tl3BS3", "space_group": "P2_1/m", "property": "self-trapping of a carrier as a small polaron", "of": {"carrier": "hole"}, "method": {"name": "r²SCAN supercell at one k-point, searched from several distortions in PBEsol, with the carrier's self-interaction avoided by taking its energy from an orbital of the distorted, neutral cell and its forces from a run with a twentieth of it, and corrected for the cell's size", "program": "VASP 6.6.1, with our DFT code for the permittivities, and pydefect 0.10.1 for the correction", "known_error": "In 34 cases in oxides and halides, of which only three were free holes, it agreed with measurement on whether a carrier traps itself."}, "notes": ["A starting distortion around a single atom was calculated for S and Tl, and for no other element.", "Only a few of the crystal's bonds and sites were distorted, so a trap elsewhere isn't ruled out.", "The values leave out spin–orbit coupling.", "The remaining notes are on the crystal's structure and ground state.", "The gap in r²SCAN is typically 20 to 30% too narrow, by our tests.", "With spin–orbit coupling a gap in r²SCAN is usually too narrow, so it needn't be nearer the real one than the gap without."], "structure": {"cell": {"a": 5.581, "b": 9.807, "c": 6.716, "beta": 97.71}, "sites": [["Tl", "2e", 0.1675, 0.25, 0.0168], ["Tl", "4f", 0.2772, 0.5517, 0.6728], ["B", "2e", 0.6102, 0.25, 0.7393], ["S", "2e", 0.3252, 0.25, 0.5713], ["S", "4f", 0.2497, 0.5881, 0.178]], "relaxed_in": "r²SCAN", "starting_structure": "a measured one from the Crystallography Open Database"}, "values": {"trapping_energy_eV": 0.0}, "ground_state": {"method": "r²SCAN", "program": "our DFT code", "energy_above_hull_meV_per_atom": 0, "magnetic_order": "none"}, "notes_on_the_results": {"notes": ["The supercell has 56 atoms, and its images lie 11.9 Å apart. In that cell, at one mean-value k-point, away from Γ, VASP relaxed six starting distortions with PBEsol, and then with r²SCAN the lowest that stayed localised and the likeliest that didn't. In r²SCAN, at that k-point, the undistorted cell's highest filled orbital is 70% on S and 30% on Tl, counting only what lies within spheres about the atoms.", "No self-trapped hole was found. Held on a pair of S that were 3.15 Å apart, it costs 0.18 eV more than a free hole at the valence-band top, and is on the verge of spreading out. So the trapping energy is given as 0. A large polaron, wider than the cell, isn't ruled out."]}, "run_times": {"this_property": ["Our DFT code, r²SCAN single point (14 atoms, 36 k-points): 4 s on 4 vCPUs (AMD EPYC).", "Our DFT code, r²SCAN single point (14 atoms, 120 k-points): 9 s on 16 vCPUs (Intel Xeon).", "Our DFT code, r²SCAN DFPT Γ-point phonons, permittivity and Born charges with their ground state (14 atoms, 40 k-points, further k-points of its own for the field's response): 85 s on 16 vCPUs (AMD EPYC).", "Our DFT code, r²SCAN DFPT Γ-point phonons with their ground state (14 atoms, 168 k-points): 70 s on 16 vCPUs (AMD EPYC).", "pydefect, finite-size charge corrections, 3 runs: 3 s each on 4 vCPUs (AMD EPYC), summing to 9 s."]}}